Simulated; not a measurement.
{"formula": "LiCePO", "space_group": "P4/nmm", "property": "orbital make-up of the electronic states", "method": {"name": "r²SCAN, with Löwdin's projections of the states", "program": "our DFT code", "known_error": "In our tests on 61 crystals, our DFT code and VASP agreed within 0.05 eV on a centre and 1 point on a share nine times in ten, but another choice of orbitals often changes a share by 10 to 60% of itself, and typically moves a centre by 0.1 eV, or by 0.3 for an early metal's d and 0.7 for a metal's p."}, "notes": ["Our DFT code projects the states on free atoms' orbitals, made orthogonal by Löwdin's method, and our own script averages over energy, so counts and shares are approximate.", "A shell's centre is the mean energy of the middle 80% of its filled states, over all its element's atoms, and its marks are the means around their 10% and 90% points. Its count includes its share of the bonds, so a formally empty shell has one too.", "What a shell has below the lowest energy that is counted, as in the 2s bands of N, O and F, is left out, so its count can be short.", "Energies are from the valence-band top, and states are counted down to −12 eV. A shell may have gaps between its marks, so its centre is a mean and needn't be a level. Weight in a distant band can pull a mark far out, and the centre too.", "The shares of the highest filled and the lowest empty state are means over any states that are degenerate with them. Those within 0.3 eV can differ, since a flatter band nearby can outweigh that state.", "The rest of the states lies in shells that aren't named, such as most elements' outer s, or in no orbital, as between the atoms. Most metals' empty p shells aren't projected on, so their neighbours' counts and shares take in part of that weight.", "The d shell of Ce is wide enough to take in part of the neighbours' states, so its weight in the filled states can be too high.", "These states are calculated without spin–orbit coupling, which would split Ce 4f."], "caution": "The crystal's structure or ground state is in some doubt; see the notes after the results.", "structure": {"origin_choice": 2, "cell": {"a": 3.855, "c": 8.682}, "sites": [["Li", "2a", 0.75, 0.25, 0], ["Ce", "2c", 0.25, 0.25, 0.352], ["P", "2c", 0.25, 0.25, 0.8141], ["O", "2b", 0.75, 0.25, 0.5]], "relaxed_in": "r²SCAN", "starting_structure": "a calculated one, made by putting other elements into a structure from the Materials Project or the Crystallography Open Database and relaxing it with the learned potential PET-OMat"}, "values": {"filled_shells": {"Ce 5d": {"electrons_per_atom": 1.7, "centre_eV": -4.02, "lower_mark_eV": -7.6, "upper_mark_eV": -1.1}, "Ce 4f": {"electrons_per_atom": 1.0, "centre_eV": -1.83, "lower_mark_eV": -4.6, "upper_mark_eV": -0.5}, "P 3p": {"electrons_per_atom": 4.1, "centre_eV": -1.6, "lower_mark_eV": -2.8, "upper_mark_eV": -0.8}, "O 2p": {"electrons_per_atom": 4.6, "centre_eV": -4.48, "lower_mark_eV": -5.3, "upper_mark_eV": -3.1}}, "shares_within_0.3_eV_of_the_valence_band_top_percent": {"P 3p": 49, "Ce 4f": 41, "Ce 5d": 5, "O 2p": 3, "the rest": 2}, "shares_within_0.3_eV_of_the_conduction_band_bottom_percent": {"Ce 4f": 97, "Ce 5d": 1, "P 3p": 1, "the rest": 1}, "shares_of_the_highest_filled_state_percent": {"P 3p": 48, "Ce 4f": 41, "Ce 5d": 5, "O 2p": 5, "the rest": 1}, "shares_of_the_lowest_empty_state_percent": {"Ce 4f": 98, "Ce 5d": 1, "the rest": 1}}, "ground_state": {"method": "r²SCAN", "program": "our DFT code", "energy_above_hull_meV_per_atom": 38, "magnetic_order": "none"}, "notes_on_the_results": {"notes": ["The remaining notes are on the crystal's structure and ground state.", "In r²SCAN, a gap as narrow as this crystal's is often half the real one, or less."]}, "run_times": {"this_property": ["Our DFT code, r²SCAN single point with density of states (8 atoms, 256 k-points, 1,575-point k-mesh for the density of states): 10 s on 16 vCPUs (Intel Xeon)."]}}